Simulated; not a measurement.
{"formula": "FrMo2O6", "space_group": "Fd-3m", "property": "relaxed structure and formation energy", "method": {"name": "r²SCAN+U (U = 2.7 eV on Mo)", "program": "dft", "known_error": "On oxides and halides with a U in our tests, it missed measured formation enthalpies by 0.03 eV per atom and volumes by 1% on average."}, "notes": ["A learned potential took the relaxation's first steps, and DFT finished it. No distortion of lower symmetry was looked for, except any that an order of spins or orbitals brings, so the crystal may be unstable against one.", "The values with spin–orbit coupling rest on a further run, with no atom moved and the spins started along c. All the others leave it out.", "The hull is built from a list of measured and predicted phases of these elements, in the same method. Most of those were relaxed by a learned potential and then loosely by DFT, which in a few left the potential's cell as it was.", "The energies of the metals with a U, and of O₂, F₂ and Cl₂, each have a shift that is fitted to measured formation enthalpies.", "The formation energy is relative to bcc Fr (a calculated form, as the solid has never been made), Mo's fitted energy and O₂'s fitted energy.", "Our list of phases has no other structure of this formula, so none was compared.", "Nearly all the compounds of Fr from which the hull is built are copies of like elements' compounds, so a missing competing phase is likelier than usual.", "Francium has no stable isotope, so this crystal is radioactive.", "r²SCAN+U can choose the wrong magnetic order, or give one to a crystal that really has none.", "A U can give moments to a compound with one d electron that really has none, as it does the metal SrVO₃, and VO₂, whose ions really pair."], "caution": "Some of these results are doubtful; see the notes after them.", "structure": {"origin_choice": 2, "cell": {"a": 10.337}, "sites": [["Fr", "8a", 0.125, 0.125, 0.125], ["Mo", "16d", 0.5, 0.5, 0.5], ["O", "48f", 0.4411, 0.125, 0.125]], "relaxed_in": "r²SCAN+U (U = 2.7 eV on Mo)", "before_relaxation": {"source": "a guess, made by putting other elements into another crystal's structure, with its cell estimated from like compounds, by learned potentials and a fit to DFT's volumes", "space_group": "Fd-3m", "origin_choice": 2, "cell": {"a": 10.393}, "sites": [["Fr", "8a", 0.125, 0.125, 0.125], ["Mo", "16d", 0.5, 0.5, 0.5], ["O", "48f", 0.4411, 0.125, 0.125]]}}, "values": {"formation_energy_eV_per_atom": -2.023, "energy_above_hull_meV_per_atom": 46, "band_gap_eV": 0.0, "states_at_fermi_level_per_eV_per_atom": 0.09, "unenhanced_sommerfeld_coefficient_mJ_per_K2_per_mol_of_atoms": 0.21, "density_g_per_cm3": 6.14, "volume_Å3_per_atom": 15.34, "magnetic_order": "ferromagnetic", "kind_of_order_is_decided_in_this_method": true, "net_moment_μB_per_formula_unit": 1.0, "formation_energy_with_spin_orbit_eV_per_atom": -2.023, "band_gap_with_spin_orbit_eV": 0.0, "states_at_fermi_level_with_spin_orbit_per_eV_per_atom": 0.09, "dimensions_of_bonding": 3, "is_polar": false, "nearest_neighbours_Å": {"Mo–O": 1.93, "Fr–O": 3.27}, "neighbours": {"Fr": "18 O (6 at 3.27 and 12 at 3.72 Å)", "Mo": "6 O at 1.93 Å [MoO₆ octahedron]", "O": "2 Mo at 1.93 Å (143° apart) and 3 Fr (1 at 3.27 and 2 at 3.72 Å)"}, "shortest_distances_of_other_pairs_Å": {"Mo–Mo": 3.65}, "lowest_mixture_of_other_formulas": [{"formula": "Fr2Mo3O10", "space_group": "C2/c", "share_of_atoms": 0.556, "formation_energy_eV_per_atom": -2.072, "structure_is_by_analogy": true}, {"formula": "FrMo3O8", "space_group": "P-3m1", "share_of_atoms": 0.444, "formation_energy_eV_per_atom": -2.066, "structure_is_by_analogy": true}], "energy_above_that_mixture_meV_per_atom": 46}, "notes_on_the_results": {"notes": ["The states at the Fermi level are averaged over about 0.1 eV. Its bands overlap so little that this average may be what gives it most of them, so they and the Sommerfeld coefficient are only rough.", "Through its 6 O, Mo shares corners with 6 Mo (Mo–O–Mo 143°). That count leaves out Fr.", "The relaxed crystal is itself among the listed phases, one built by analogy with a form of CsW₂O₆.", "In its magnetic order, a distortion strains the crystal by up to 0.5%, which is averaged out in the structure that is given.", "Occupations of the d shells' natural orbitals, out of 1 for each spin, with U = 2.7 eV on Mo: Mo, majority 0.70, 0.41, 0.40, 0.37, 0.35 and minority 0.38 × 2, 0.32, 0.31, 0.28.", "The electrons with a U may settle in several states, and this is the lowest that a search found in this cell.", "It has no gap, as the valence and conduction bands overlap, by at least 0.13 eV.", "With spin–orbit coupling it has no gap, as the valence and conduction bands, of both spins together, overlap by at least 0.10 eV. Without it there is none, as they overlap by at least 0.13 eV. The two overlaps come from different k-points, so a change in them needn't all be the coupling's.", "The crystal comes out as a metal with its U, which suits insulators: a U favours moments, and an order of charges or orbitals that would open a gap can be missed."]}, "run_times": {"relaxation_and_ground_state": ["The learned potential PET-MAD, first guess at the structure, which DFT may not use (18 atoms): 9 s on 4 vCPUs (AMD EPYC).", "r²SCAN+U single point, 10 runs (18 atoms): from 11 s (3×3×3 k-mesh, spin-polarised, light settings) to 87 s (4×4×4 k-mesh, spin-polarised) on 4 vCPUs (Intel Xeon), summing to 8.6 min.", "r²SCAN+U single point, 8 runs (spin-polarised): from 31 s (18 atoms, 5×5×5 k-mesh, light settings) to 5.0 min (18 atoms, 75 k-points) on 16 vCPUs (Intel Xeon), summing to 15 min.", "r²SCAN+U search for the lowest filling of the orbitals, 3 runs (18 atoms, 2×2×2 k-mesh, spin-polarised, light settings): 8 s to 14 min each on 4 vCPUs (Intel Xeon), summing to 23 min.", "r²SCAN+U relaxation, 10 runs (spin-polarised): from 67 s (18 atoms, 5×5×5 k-mesh, 5 steps) to 8.9 min (36 atoms, 72 k-points, 7 steps) on 16 vCPUs (Intel Xeon), summing to 38 min.", "r²SCAN+U single point with band energies, 4 runs (18 atoms, 384 k-points, spin-polarised): from 40 s (bands at 13 k-points) to 1.9 min (bands at 250 k-points) on 16 vCPUs (Intel Xeon), summing to 5.0 min.", "r²SCAN+U single point with density of states (18 atoms, 75 k-points, 600-point k-mesh for the density of states, spin-polarised): 29 s on 16 vCPUs (Intel Xeon).", "r²SCAN+U+SOC single point with density of states (18 atoms, 75 k-points, 600-point k-mesh for the density of states): 3.7 min on 16 vCPUs (Intel Xeon).", "r²SCAN+U+SOC single point with band energies (18 atoms, 75 k-points, bands at 18 k-points): 3.0 min on 16 vCPUs (Intel Xeon).", "Together these used 20 vCPU-hours."]}}